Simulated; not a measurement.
{"material": "amorphous SiO₂/largely crystalline HfO₂ with an oxide layer of 50% Dy and 50% Gd, at 3.6×10¹⁴ cations/cm²", "family": "thinner and thicker dipole layers between amorphous silica and largely crystalline hafnia", "design": {"dopant": "Dy", "codopant": "Gd", "share": 50, "cations": 4}, "added_cations_1e14_per_cm2": {"Dy": 1.81, "Gd": 1.81}, "method": "Learned potentials made this structure. NEP89 quenched the two films, and PET-MAD relaxed them, and then, with every mass set to 25 u, melted the middle of the stack at 5000 K, held it at 3200 K for 4.5 ps, cooled it to 1400 K in 9 ps and then to 100 K, and relaxed it. r²SCAN in VASP at 420 eV (PAW, Γ point, dipole correction) then relaxed it for up to 12 steps, towards 0.12 eV/Å. Atoms tagged 0 stayed where the potentials put them, and those tagged 2 moved as one body. A threshold shift is the vacuum step of a blank, which is the same stack with a layer of HfO₂, less this stack's. The learned potential is poor for open 4f shells, so it melted Y in place of Dy, and only the DFT relaxation tells the two apart. There Dy is trivalent, with its 4f electrons held in the core, so their levels are left out of the gap. The learned potential is poor for open 4f shells, so it melted Y in place of Gd, and only the DFT relaxation tells the two apart. There Gd is trivalent, with its 4f electrons held in the core, so their levels are left out of the gap. Our DFT code has no PAW file of Eu, Gd or Yb with 4f in the core, so VASP calculated these cells. The undoped ones are our DFT code's. The blank's layer has as many cations as this one. What HSE06 adds to the blank is taken from a blank with eight. No cell was tested for whether bonds still join the silica to the hafnia.", "check_against_measurements": "At this dose the method failed its check. With La, Al and Y, mean shifts from the blank were 0.165 V off, where predicting no shift gives 0.166, though the three came out in the measured order. From the stack with no layer, which wasn't the check's zero, they were 0.05 V off. The measured values were interpolated or scaled from other doses, and the other elements and quantities are unchecked at this one. Measured with Dy alone, in other stacks: about −0.25 V from a 1 nm cap, of which an unknown share reached the interface (Van Elshocht et al., Journal of Vacuum Science and Technology B 27, 209, 2009). Measured with Gd alone, in other stacks: about −0.35 V from a cap of unknown dose, though +0.11 V without the gate's silicon overlayer (Caraveo-Frescas et al., Applied Physics Letters, 2012).", "limits": "There is no silicon channel, gate metal or fixed charge, and the layer was put at the interface by hand. The potentials have no explicit long-range electrostatics. PET-MAD's energies favour large dipoles more than r²SCAN's do, so it probably exaggerates differences between layers. The slab's free faces can set its gap. The melt's height is fixed by an assumed volume for each oxide, which the added thickness mostly repeats.", "note": "This is one small glass. Its step scatters from glass to glass by 0.6 to 1.2 V, depending on the layer, so only the mean of many is a prediction. A state's shares are of its weight inside VASP's PAW spheres, and another division would give other shares.", "caution": "Some of these results are doubtful; see the notes after them.", "zero_of_the_shifts": "The blank only adds HfO₂ to HfO₂, which should shift nothing, yet its vacuum step lies 0.21 ± 0.05 V from that of the stack with no layer, for an unknown cause. So the zero of these shifts is unsure by about that much, and those from the blank were mostly more negative than the measured ones.", "threshold_shift_of_all_cells_V": {"mean": -0.305, "standard_error": 0.072, "cells": 127, "mean_from_the_stack_with_no_layer": -0.09}, "r2SCAN": {"vacuum_step_hafnia_less_silica_eV": -2.124, "slab_gap_eV": 3.642, "highest_filled_state_shares": {"O": 0.96, "Si": 0.01, "Hf": 0.0, "Dy": 0.03, "Gd": 0.0}, "lowest_empty_state_shares": {"O": 0.14, "Si": 0.0, "Hf": 0.85, "Dy": 0.0, "Gd": 0.0}, "threshold_shift_V": 0.553, "largest_force_left_eV_per_angstrom": 0.07, "dopants": {"Dy": {"effective_coordination_number": 4.77, "oxygen_bond_angstrom": 2.21, "share_of_its_oxygens_on_Si": 0.3, "share_of_its_oxygens_on_Hf": 0.8}, "Gd": {"effective_coordination_number": 5.08, "oxygen_bond_angstrom": 2.236, "share_of_its_oxygens_on_Si": 0.18, "share_of_its_oxygens_on_Hf": 0.82}}, "Si_O_Si_bridges": 42, "oxygens_on_one_Si": 12, "O_O_bonds": 0}, "structure_from_the_learned_potentials": {"cell_angstrom": [10.5, 10.5, 28.0], "elements": "O O O O O Si Si O O O O O O O Si O O Si O O O Si Si Si Si O O Si O O O Si O Si O O O O O O O Si O O O Si O Si O O Si Si O O Si O Si O O Si Si O O O Si O Si O O Si O Si Hf Hf Hf Hf Hf O O O O Hf O O Hf O Hf Hf Hf O O O O Hf O Hf O O O O O O O O O O O O O O O Hf Hf O Hf O Hf O O O Hf O Hf O O O O Hf O Hf O Hf Hf Hf O O O O O O O O O Hf Dy O Gd O Dy O Gd O O O", "tags": "1110111100111110000111101000101100000110110110000100000100101100011000012121212121222121221112221112222122112112122122121111221111112122122122111111111111", "positions_angstrom": [[3.895, 7.494, 12.559], [2.431, 8.556, 10.721], [2.081, 4.169, 9.998], [6.349, 4.383, 5.775], [6.898, 8.972, 9.277], [4.444, 6.009, 12.684], [3.266, 3.613, 11.034], [5.845, 5.828, 11.927], [3.03, 7.819, 6.128], [0.044, 4.913, 8.506], [10.172, 0.295, 9.921], [1.733, 6.54, 15.193], [7.682, 10.284, 11.307], [7.965, 4.874, 11.047], [2.677, 8.534, 12.316], [4.617, 9.996, 6.296], [5.6, 1.878, 5.782], [1.66, 4.864, 8.562], [2.139, 3.711, 7.53], [3.552, 4.905, 11.915], [7.63, 7.591, 11.458], [8.015, 3.289, 10.73], [2.501, 9.425, 9.351], [7.954, 4.515, 6.04], [7.002, 6.201, 10.912], [3.749, 8.804, 8.477], [10.024, 2.492, 7.461], [2.183, 3.877, 5.909], [4.409, 2.807, 10.218], [4.959, 3.397, 7.855], [3.085, 9.974, 12.905], [0.57, 7.054, 14.159], [3.728, 3.622, 5.479], [8.817, 10.15, 6.176], [9.662, 0.844, 5.444], [1.021, 2.878, 5.314], [1.15, 9.013, 8.474], [10.216, 5.71, 13.695], [6.542, 6.415, 9.361], [2.187, 6.271, 7.967], [1.315, 7.891, 12.965], [6.292, 1.807, 14.602], [5.723, 0.973, 8.254], [9.37, 8.472, 9.887], [2.469, 0.488, 9.695], [6.803, 7.678, 8.327], [1.872, 5.429, 5.5], [10.202, 9.527, 8.958], [5.679, 7.827, 7.158], [7.359, 3.121, 14.701], [5.149, 3.364, 6.227], [10.038, 2.383, 5.833], [9.385, 9.998, 7.677], [8.171, 4.303, 7.655], [5.798, 0.552, 6.672], [6.862, 2.775, 9.751], [9.48, 3.697, 8.403], [8.848, 3.365, 5.294], [8.528, 0.373, 13.728], [4.233, 8.568, 6.962], [7.942, 8.896, 10.535], [9.419, 3.094, 9.898], [7.244, 10.468, 6.292], [8.555, 5.945, 5.523], [9.135, 7.288, 6.242], [2.621, 2.503, 12.007], [5.453, 2.412, 9.034], [8.223, 7.359, 7.601], [0.26, 7.228, 6.42], [1.817, 6.752, 6.456], [8.934, 8.699, 5.441], [7.694, 0.865, 12.499], [0.929, 1.346, 22.27], [5.083, 4.997, 18.542], [3.524, 3.096, 21.185], [9.937, 8.414, 18.537], [8.772, 6.596, 21.162], [6.891, 1.703, 18.126], [2.407, 4.844, 20.89], [3.625, 6.477, 18.994], [7.652, 4.847, 20.878], [5.72, 4.497, 15.366], [4.894, 3.1, 22.659], [7.336, 10.09, 22.695], [6.188, 1.344, 22.282], [8.897, 10.229, 19.074], [3.524, 6.598, 21.183], [8.881, 4.621, 14.655], [8.77, 10.096, 21.161], [2.081, 3.093, 22.706], [6.537, 4.598, 17.243], [0.829, 9.854, 18.25], [4.939, 2.668, 14.963], [6.189, 4.846, 22.279], [10.139, 3.095, 22.637], [0.933, 4.843, 22.272], [0.674, 0.953, 12.958], [6.574, 0.594, 15.6], [4.631, 5.64, 14.226], [4.934, 1.352, 20.7], [4.934, 8.346, 20.698], [7.338, 6.596, 22.693], [2.079, 6.596, 22.699], [3.648, 10.146, 19.094], [7.653, 8.345, 20.874], [10.181, 1.349, 20.68], [8.908, 6.615, 18.988], [3.923, 1.235, 16.979], [10.182, 8.35, 20.682], [10.082, 8.094, 14.877], [4.058, 4.882, 16.727], [6.19, 8.343, 22.277], [7.626, 0.087, 17.186], [7.337, 3.097, 22.695], [0.933, 8.347, 22.27], [3.34, 8.379, 17.086], [3.522, 10.099, 21.182], [4.893, 10.099, 22.654], [9.451, 0.862, 16.658], [2.078, 10.096, 22.703], [2.818, 3.032, 16.756], [1.706, 4.557, 17.515], [5.099, 1.24, 18.609], [9.355, 3.014, 18.996], [10.14, 6.597, 22.636], [4.893, 6.597, 22.658], [7.344, 5.778, 14.883], [4.717, 8.339, 18.594], [8.512, 8.638, 17.096], [2.467, 10.306, 17.208], [5.983, 9.783, 18.128], [2.414, 6.427, 16.986], [8.77, 3.097, 21.162], [10.232, 1.297, 18.481], [2.406, 1.348, 20.887], [10.181, 4.844, 20.684], [9.346, 4.993, 16.46], [2.408, 8.35, 20.889], [4.932, 4.85, 20.699], [1.541, 1.788, 17.784], [10.137, 10.102, 22.636], [7.652, 1.345, 20.884], [1.852, 0.017, 15.358], [2.43, 1.228, 13.669], [0.929, 1.612, 10.743], [2.134, 2.751, 15.011], [10.219, 10.224, 14.726], [6.201, 1.276, 13.061], [7.776, 6.574, 16.978], [0.808, 7.037, 17.964], [10.318, 4.897, 18.451], [4.158, 3.136, 18.902], [6.023, 6.885, 18.233], [8.278, 2.342, 11.997]]}, "structure_after_r2SCAN": {"cell_angstrom": [10.5, 10.5, 28.0], "elements": "O O O O O Si Si O O O O O O O Si O O Si O O O Si Si Si Si O O Si O O O Si O Si O O O O O O O Si O O O Si O Si O O Si Si O O Si O Si O O Si Si O O O Si O Si O O Si O Si Hf Hf Hf Hf Hf O O O O Hf O O Hf O Hf Hf Hf O O O O Hf O Hf O O O O O O O O O O O O O O O Hf Hf O Hf O Hf O O O Hf O Hf O O O O Hf O Hf O Hf Hf Hf O O O O O O O O O Hf Dy O Gd O Dy O Gd O O O", "tags": "1110111100111110000111101000101100000110110110000100000100101100011000012121212121222121221112221112222122112112122122121111221111112122122122111111111111", "positions_angstrom": [[3.962, 7.478, 12.594], [2.469, 8.549, 10.74], [2.066, 4.121, 9.988], [6.349, 4.383, 5.775], [6.896, 8.962, 9.289], [4.47, 5.969, 12.668], [3.261, 3.6, 11.029], [5.871, 5.775, 11.916], [3.03, 7.819, 6.128], [0.044, 4.913, 8.506], [10.183, 0.286, 9.939], [1.815, 6.494, 15.227], [7.639, 10.241, 11.348], [7.986, 4.845, 11.022], [2.736, 8.51, 12.332], [4.617, 9.996, 6.296], [5.6, 1.878, 5.782], [1.66, 4.864, 8.562], [2.139, 3.711, 7.53], [3.542, 4.938, 11.845], [7.643, 7.552, 11.452], [8.025, 3.255, 10.718], [2.505, 9.411, 9.36], [7.954, 4.515, 6.04], [7.018, 6.167, 10.893], [3.749, 8.804, 8.477], [10.024, 2.492, 7.461], [2.183, 3.877, 5.909], [4.401, 2.784, 10.218], [4.959, 3.397, 7.855], [3.13, 9.956, 12.933], [0.649, 7.0, 14.188], [3.728, 3.622, 5.479], [8.817, 10.15, 6.176], [9.662, 0.844, 5.444], [1.021, 2.878, 5.314], [1.15, 9.013, 8.474], [10.286, 5.671, 13.711], [6.535, 6.406, 9.354], [2.187, 6.271, 7.967], [1.391, 7.851, 13.003], [6.403, 1.81, 14.697], [5.723, 0.973, 8.254], [9.375, 8.473, 9.896], [2.459, 0.476, 9.726], [6.803, 7.678, 8.327], [1.872, 5.429, 5.5], [10.202, 9.527, 8.958], [5.679, 7.827, 7.158], [7.443, 3.148, 14.734], [5.149, 3.364, 6.227], [10.038, 2.383, 5.833], [9.385, 9.998, 7.677], [8.171, 4.303, 7.655], [5.798, 0.552, 6.672], [6.856, 2.761, 9.752], [9.48, 3.697, 8.403], [8.848, 3.365, 5.294], [8.596, 0.341, 13.715], [4.233, 8.568, 6.962], [7.94, 8.876, 10.547], [9.427, 3.07, 9.891], [7.244, 10.468, 6.292], [8.555, 5.945, 5.523], [9.135, 7.288, 6.242], [2.668, 2.498, 12.055], [5.447, 2.406, 9.033], [8.223, 7.359, 7.601], [0.26, 7.228, 6.42], [1.817, 6.752, 6.456], [8.934, 8.699, 5.441], [7.707, 0.834, 12.523], [1.031, 1.304, 22.314], [5.159, 4.979, 18.582], [3.625, 3.054, 21.229], [10.037, 8.376, 18.588], [8.873, 6.554, 21.206], [6.956, 1.66, 18.237], [2.509, 4.803, 20.934], [3.705, 6.453, 19.055], [7.754, 4.805, 20.922], [5.779, 4.511, 15.417], [4.996, 3.058, 22.703], [7.438, 10.049, 22.739], [6.29, 1.303, 22.326], [8.992, 10.192, 19.136], [3.626, 6.556, 21.227], [8.903, 4.661, 14.669], [8.871, 10.054, 21.205], [2.182, 3.052, 22.75], [6.608, 4.584, 17.302], [0.915, 9.823, 18.29], [5.06, 2.66, 15.126], [6.29, 4.804, 22.323], [10.24, 3.054, 22.681], [1.035, 4.802, 22.316], [0.73, 0.932, 12.995], [6.73, 0.603, 15.688], [4.654, 5.509, 14.19], [5.035, 1.31, 20.744], [5.036, 8.304, 20.742], [7.439, 6.554, 22.737], [2.181, 6.555, 22.743], [3.718, 10.104, 19.148], [7.755, 8.304, 20.918], [10.282, 1.308, 20.724], [8.99, 6.599, 19.039], [4.005, 1.175, 17.03], [10.283, 8.308, 20.726], [10.152, 8.02, 14.929], [4.15, 4.895, 16.767], [6.292, 8.302, 22.321], [7.71, 0.069, 17.303], [7.438, 3.055, 22.739], [1.034, 8.305, 22.314], [3.412, 8.348, 17.135], [3.624, 10.057, 21.226], [4.994, 10.057, 22.698], [9.522, 0.856, 16.752], [2.18, 10.055, 22.747], [2.935, 2.995, 16.811], [1.816, 4.534, 17.533], [5.16, 1.194, 18.664], [9.437, 2.943, 19.061], [10.241, 6.555, 22.68], [4.995, 6.556, 22.702], [7.37, 5.807, 14.944], [4.774, 8.309, 18.644], [8.622, 8.633, 17.157], [2.546, 10.273, 17.231], [6.046, 9.745, 18.171], [2.489, 6.403, 17.014], [8.872, 3.055, 21.206], [10.35, 1.248, 18.541], [2.507, 1.307, 20.931], [10.283, 4.803, 20.728], [9.389, 5.006, 16.469], [2.51, 8.308, 20.933], [5.033, 4.809, 20.743], [1.64, 1.757, 17.816], [10.239, 10.06, 22.68], [7.754, 1.304, 20.928], [1.929, -0.0, 15.397], [2.478, 1.198, 13.686], [0.937, 1.596, 10.779], [2.265, 2.694, 15.07], [10.253, 10.175, 14.8], [6.247, 1.266, 13.164], [7.838, 6.59, 17.028], [0.892, 7.02, 17.985], [10.384, 4.839, 18.458], [4.236, 3.105, 18.923], [6.084, 6.867, 18.279], [8.268, 2.301, 11.982]]}, "notes_on_the_results": {"known_limit": "Where our DFT code holds a lanthanide's 4f shell in the core, it uses pslibrary's PAW files with an added f projector. That projector was set by agreement with VASP, so a repeat in VASP isn't wholly independent. "}, "run_times": ["melt and quench of 2 cells with the learned potential PET-MAD, 64 runs (154 atoms): 1,922 to 4,210 s each on 4 vCPUs (AMD EPYC, Intel Xeon).", "r²SCAN relaxation in VASP, 128 runs (154 atoms): 624 to 10,352 s each on 16 vCPUs (AMD EPYC, Intel Xeon).", "HSE06 single point in VASP, 4 runs (154 atoms): 999 to 1,909 s each on 16 vCPUs (AMD EPYC, Intel Xeon)."]}